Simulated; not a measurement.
{"material": "amorphous SiO₂/largely crystalline HfO₂ with an oxide layer of 75% B and 25% Ti", "family": "dipole layers between amorphous silica and largely crystalline hafnia", "design": {"dopant": "B", "codopant": "Ti", "share": 25}, "added_cations_1e14_per_cm2": {"B": 5.44, "Ti": 1.81}, "method": "Learned potentials made this structure. NEP89 quenched the two films, and PET-MAD relaxed them, and then, with every mass set to 25 u, melted the middle of the stack at 5000 K, held it at 3200 K for 4.5 ps, cooled it to 1400 K in 9 ps and then to 100 K, and relaxed it. r²SCAN at 500 eV (PAW, Γ point, dipole correction) then relaxed it for up to 12 steps, towards 0.12 eV/Å. Atoms tagged 0 stayed where the potentials put them, and those tagged 2 moved as one body. The undoped stacks' and crystalline oxides' values were calculated beforehand in the DFT code, with the same PAW files. A threshold shift is the vacuum step of a blank, which is the same stack with a layer of HfO₂, less this stack's.", "check_against_measurements": "This method missed its check: for six elements, differences between mean shifts were 0.32 V off, where 0.25 was allowed and predicting no change gives 0.44. That supports a large change's direction, and not its size. The other quantities are unchecked. No measured shift was compared for B. Measured with Ti alone, in other stacks: about +0.25 V for 1 nm of its oxide (Maeng et al., Applied Physics Letters 96, 082905, 2010).", "limits": "There is no silicon channel, gate metal or fixed charge, and the layer was put at the interface by hand. The potentials have no explicit long-range electrostatics. PET-MAD's energies favour large dipoles more than r²SCAN's do, so it probably exaggerates differences between layers. The slab's free faces can set its gap. The melt's height is fixed by an assumed volume for each oxide, which the added thickness mostly repeats.", "note": "This is one small glass. Its step scatters from glass to glass by 0.6 to 1.2 V, depending on the layer, so only the mean of many is a prediction. A state's shares are as the DFT code divides it among the atoms, and another division would give other shares.", "zero_of_the_shifts": "The blank only adds HfO₂ to HfO₂, which should shift nothing, yet its vacuum step lies 0.26 ± 0.05 V from that of the stack with no layer, for an unknown cause. So the zero of these shifts is unsure by about that much, and those from the blank were mostly more negative than the measured ones. This layer's mean shift is negative from the blank and positive from the stack with no layer, so the calculation doesn't show which way it moves a threshold.", "threshold_shift_of_all_cells_V": {"mean": -0.088, "standard_error": 0.072, "cells": 128, "mean_from_the_stack_with_no_layer": 0.177}, "r2SCAN": {"vacuum_step_hafnia_less_silica_eV": -1.842, "slab_gap_eV": 3.029, "highest_filled_state_shares": {"Si": 0.02, "O": 0.95, "Hf": 0.02, "B": 0.02, "Ti": 0.01}, "lowest_empty_state_shares": {"Si": 0.0, "O": 0.19, "Hf": 0.05, "B": 0.0, "Ti": 0.75}, "threshold_shift_V": -0.133, "largest_force_left_eV_per_angstrom": 0.074, "dopants": {"B": {"effective_coordination_number": 2.97, "oxygen_bond_angstrom": 1.373, "share_of_its_oxygens_on_Si": 0.62, "share_of_its_oxygens_on_Hf": 0.31}, "Ti": {"effective_coordination_number": 5.28, "oxygen_bond_angstrom": 1.953, "share_of_its_oxygens_on_Si": 0.08, "share_of_its_oxygens_on_Hf": 1.0}}, "Si_O_Si_bridges": 40, "oxygens_on_one_Si": 16, "O_O_bonds": 0}, "structure_from_the_learned_potentials": {"cell_angstrom": [10.5, 10.5, 29.0], "elements": "Si Si O O O Si O Si Si O O Si O O Si O O O O O O Si O O Si Si Si Si O O O Si O O O O Si O Si O O O O O Si O O O Si O O Si O Si O O Si O O O Si O Si O O O O O Si O Si O O O O Hf O Hf O Hf O O Hf O Hf Hf O O Hf O O O Hf O Hf O Hf O O O Hf O Hf O Hf Hf O Hf O O O O O O O O O O O O Hf O O O O Hf Hf O O Hf O O O Hf Hf Hf O Hf O O Hf O O O O O B Ti O B O O O B O O O O O O B B O B Ti", "tags": "011011000100011110110110101111011001110111111100100100111010000011000100212111112222122221121212211111221112212111212121221212121222212221112211111111111111111111111", "positions_angstrom": [[5.265, 9.789, 6.418], [7.57, 5.802, 9.503], [10.356, 0.203, 17.599], [4.364, 3.748, 6.823], [8.654, 5.295, 10.597], [2.656, 4.738, 14.849], [2.082, 4.79, 7.474], [4.171, 7.804, 8.431], [0.012, 1.104, 7.145], [3.079, 9.194, 12.097], [4.382, 6.175, 8.151], [0.307, 8.926, 6.153], [2.952, 1.602, 7.628], [7.91, 0.965, 11.944], [10.133, 8.492, 11.416], [7.967, 3.371, 13.358], [6.879, 9.378, 11.317], [5.263, 8.869, 7.796], [9.443, 2.895, 11.086], [0.256, 10.087, 14.673], [6.665, 4.502, 8.944], [3.715, 7.82, 11.536], [1.801, 2.933, 9.349], [0.81, 10.486, 6.257], [0.699, 0.983, 14.008], [8.231, 9.89, 6.39], [1.36, 5.984, 12.277], [6.611, 7.806, 11.718], [9.938, 1.778, 13.421], [0.719, 9.621, 11.059], [0.596, 0.721, 8.643], [8.241, 4.029, 14.817], [1.655, 5.432, 13.78], [3.448, 6.298, 5.782], [4.139, 8.991, 5.492], [7.589, 7.404, 12.959], [2.074, 10.337, 11.558], [6.598, 10.218, 13.489], [2.056, 1.378, 8.961], [2.762, 6.534, 11.698], [9.38, 8.165, 10.005], [1.332, 1.772, 15.288], [6.707, 6.89, 10.359], [3.92, 5.661, 15.226], [9.951, 4.331, 10.528], [1.781, 0.826, 12.798], [1.498, 8.148, 5.362], [10.365, 4.466, 8.95], [8.764, 2.26, 12.423], [6.758, 9.815, 5.732], [2.825, 8.132, 7.573], [5.768, 3.497, 9.79], [8.307, 6.558, 8.243], [2.994, 7.885, 5.965], [3.994, 8.087, 9.97], [2.689, 0.609, 10.243], [4.725, 2.919, 14.333], [8.932, 0.849, 6.782], [0.307, 7.197, 12.129], [9.318, 9.075, 5.464], [3.603, 5.219, 7.043], [0.397, 2.699, 7.035], [4.455, 2.186, 7.43], [5.073, 0.924, 6.592], [4.642, 4.193, 10.8], [0.713, 4.779, 11.429], [5.297, 2.321, 8.829], [10.45, 8.149, 7.572], [1.056, 3.74, 8.143], [6.484, 2.995, 11.187], [9.045, 8.014, 8.401], [8.076, 9.159, 7.823], [2.069, 5.708, 23.578], [3.185, 2.07, 18.093], [9.064, 5.708, 23.574], [10.394, 0.85, 19.523], [5.692, 7.104, 19.494], [3.901, 6.025, 19.536], [2.266, 7.295, 19.909], [7.343, 0.231, 19.379], [9.058, 2.898, 23.634], [2.063, 0.457, 23.584], [0.316, 1.749, 23.212], [0.32, 0.496, 21.628], [0.084, 5.684, 16.259], [9.071, 9.587, 22.114], [9.069, 0.459, 23.586], [0.315, 3.222, 21.826], [3.817, 6.997, 23.21], [8.706, 8.353, 14.875], [3.715, 7.433, 17.901], [5.566, 8.147, 23.637], [7.466, 6.07, 19.567], [5.562, 0.457, 23.57], [10.253, 8.918, 16.131], [7.324, 0.49, 21.628], [2.067, 4.335, 22.107], [2.298, 4.501, 19.939], [6.372, 7.027, 16.646], [5.401, 3.344, 15.735], [4.046, 0.775, 19.453], [7.276, 9.42, 17.91], [9.062, 4.333, 22.108], [7.302, 5.744, 21.628], [0.365, 6.604, 19.618], [1.673, 1.017, 17.013], [0.516, 5.182, 18.231], [5.56, 4.337, 22.111], [2.069, 2.9, 23.635], [6.9, 4.754, 17.967], [2.067, 8.15, 23.636], [1.802, 4.452, 16.242], [5.572, 9.718, 19.953], [5.761, 1.766, 19.776], [7.321, 8.468, 21.825], [2.05, 10.218, 19.601], [5.562, 5.705, 23.589], [9.1, 9.87, 20.022], [3.804, 0.488, 21.623], [0.574, 8.024, 18.145], [5.567, 9.579, 22.107], [5.559, 2.898, 23.635], [8.764, 6.547, 16.84], [3.818, 8.464, 21.817], [5.317, 3.838, 13.135], [3.812, 1.748, 23.204], [5.303, 5.135, 16.538], [3.814, 3.212, 21.81], [8.645, 4.449, 19.988], [7.316, 6.997, 23.212], [0.32, 8.468, 21.815], [0.321, 5.745, 21.623], [7.309, 3.218, 21.816], [7.123, 3.208, 19.259], [0.319, 7.001, 23.206], [2.068, 9.586, 22.109], [3.821, 5.741, 21.626], [5.549, 8.531, 18.054], [5.66, 4.547, 20.09], [4.13, 9.984, 17.939], [7.312, 1.751, 23.206], [9.072, 8.147, 23.638], [9.011, 7.191, 19.784], [9.213, 9.054, 12.626], [0.736, 7.331, 15.572], [3.159, 3.288, 14.32], [7.153, 10.372, 12.233], [2.331, 8.676, 18.299], [0.833, 2.431, 18.45], [5.451, 3.691, 11.82], [6.922, 0.865, 15.514], [7.252, 5.34, 15.311], [9.698, 4.656, 14.868], [7.574, 6.42, 16.218], [1.946, 9.558, 16.708], [5.112, 7.563, 12.277], [5.039, 1.353, 14.094], [3.87, 4.754, 17.953], [8.693, 1.856, 19.649], [7.111, 1.716, 17.718], [6.203, 0.667, 14.378], [7.337, 1.844, 16.381], [8.114, 2.893, 15.965], [8.511, 8.27, 13.55], [2.062, 3.848, 18.248]]}, "structure_after_r2SCAN": {"cell_angstrom": [10.5, 10.5, 29.0], "elements": "Si Si O O O Si O Si Si O O Si O O Si O O O O O O Si O O Si Si Si Si O O O Si O O O O Si O Si O O O O O Si O O O Si O O Si O Si O O Si O O O Si O Si O O O O O Si O Si O O O O Hf O Hf O Hf O O Hf O Hf Hf O O Hf O O O Hf O Hf O Hf O O O Hf O Hf O Hf Hf O Hf O O O O O O O O O O O O Hf O O O O Hf Hf O O Hf O O O Hf Hf Hf O Hf O O Hf O O O O O B Ti O B O O O B O O O O O O B B O B Ti", "tags": "011011000100011110110110101111011001110111111100100100111010000011000100212111112222122221121212211111221112212111212121221212121222212221112211111111111111111111111", "positions_angstrom": [[5.265, 9.789, 6.418], [7.554, 5.801, 9.483], [10.216, 0.192, 17.423], [4.364, 3.748, 6.823], [8.629, 5.315, 10.59], [2.557, 4.664, 14.725], [2.082, 4.79, 7.474], [4.171, 7.804, 8.431], [0.012, 1.104, 7.145], [3.04, 9.184, 12.099], [4.382, 6.175, 8.151], [0.307, 8.926, 6.153], [2.952, 1.602, 7.628], [7.807, 0.931, 11.697], [10.083, 8.504, 11.4], [7.836, 3.258, 13.248], [6.778, 9.319, 11.182], [5.263, 8.869, 7.796], [9.362, 2.884, 10.984], [0.216, 10.049, 14.537], [6.665, 4.502, 8.944], [3.652, 7.805, 11.523], [1.801, 2.931, 9.351], [0.81, 10.486, 6.257], [0.593, 0.961, 13.879], [8.231, 9.89, 6.39], [1.271, 5.99, 12.241], [6.53, 7.769, 11.657], [9.799, 1.666, 13.258], [0.693, 9.605, 11.044], [0.596, 0.721, 8.643], [8.135, 3.958, 14.673], [1.52, 5.421, 13.746], [3.448, 6.298, 5.782], [4.139, 8.991, 5.492], [7.52, 7.403, 12.894], [2.051, 10.324, 11.525], [6.562, 10.226, 13.325], [2.056, 1.378, 8.961], [2.677, 6.536, 11.677], [9.347, 8.166, 9.995], [1.16, 1.805, 15.155], [6.63, 6.842, 10.317], [3.807, 5.601, 15.094], [9.902, 4.328, 10.5], [1.735, 0.854, 12.724], [1.498, 8.148, 5.362], [10.365, 4.466, 8.95], [8.643, 2.198, 12.268], [6.758, 9.815, 5.732], [2.825, 8.132, 7.573], [5.726, 3.526, 9.764], [8.307, 6.558, 8.243], [2.994, 7.885, 5.965], [3.948, 8.091, 9.964], [2.69, 0.582, 10.221], [4.651, 2.951, 14.164], [8.932, 0.849, 6.782], [0.218, 7.197, 12.121], [9.318, 9.075, 5.464], [3.603, 5.219, 7.043], [0.397, 2.699, 7.035], [4.455, 2.186, 7.43], [5.073, 0.924, 6.592], [4.581, 4.278, 10.703], [0.65, 4.76, 11.418], [5.297, 2.321, 8.829], [10.45, 8.149, 7.572], [1.056, 3.74, 8.143], [6.384, 3.041, 11.182], [9.045, 8.014, 8.401], [8.076, 9.159, 7.823], [1.934, 5.7, 23.392], [3.049, 2.054, 17.922], [8.93, 5.7, 23.389], [10.262, 0.838, 19.35], [5.577, 7.084, 19.294], [3.788, 6.011, 19.364], [2.145, 7.286, 19.735], [7.216, 0.193, 19.198], [8.923, 2.891, 23.448], [1.929, 0.45, 23.398], [0.181, 1.742, 23.026], [0.185, 0.488, 21.443], [-0.007, 5.631, 16.053], [8.936, 9.579, 21.929], [8.935, 0.451, 23.4], [0.18, 3.214, 21.64], [3.682, 6.99, 23.025], [8.59, 8.378, 14.814], [3.595, 7.411, 17.725], [5.431, 8.14, 23.452], [7.352, 6.051, 19.368], [5.427, 0.45, 23.385], [10.167, 8.916, 16.019], [7.19, 0.483, 21.442], [1.933, 4.328, 21.921], [2.156, 4.501, 19.772], [6.288, 6.961, 16.487], [5.274, 3.292, 15.611], [3.926, 0.753, 19.264], [7.163, 9.37, 17.737], [8.927, 4.325, 21.923], [7.168, 5.736, 21.443], [0.246, 6.585, 19.435], [1.532, 1.008, 16.853], [0.415, 5.184, 18.038], [5.425, 4.33, 21.925], [1.934, 2.892, 23.449], [6.774, 4.694, 17.8], [1.932, 8.142, 23.451], [1.7, 4.358, 16.104], [5.442, 9.693, 19.764], [5.621, 1.749, 19.623], [7.186, 8.46, 21.64], [1.942, 10.206, 19.438], [5.427, 5.698, 23.403], [8.968, 9.856, 19.84], [3.67, 0.481, 21.437], [0.442, 8.041, 18.006], [5.432, 9.571, 21.922], [5.424, 2.89, 23.449], [8.668, 6.421, 16.684], [3.683, 8.456, 21.632], [5.209, 4.004, 13.064], [3.677, 1.741, 23.019], [5.196, 5.095, 16.392], [3.679, 3.204, 21.624], [8.513, 4.433, 19.813], [7.181, 6.989, 23.027], [0.185, 8.46, 21.63], [0.186, 5.737, 21.438], [7.174, 3.21, 21.63], [6.993, 3.172, 19.101], [0.185, 6.994, 23.021], [1.933, 9.578, 21.923], [3.686, 5.733, 21.441], [5.429, 8.509, 17.847], [5.521, 4.545, 19.909], [4.031, 9.978, 17.746], [7.177, 1.744, 23.021], [8.937, 8.14, 23.452], [8.893, 7.164, 19.617], [9.116, 9.075, 12.563], [0.62, 7.314, 15.46], [3.064, 3.239, 14.139], [7.072, 10.342, 12.049], [2.216, 8.657, 18.151], [0.714, 2.402, 18.314], [5.361, 3.799, 11.758], [6.762, 0.856, 15.362], [7.146, 5.266, 15.144], [9.592, 4.583, 14.68], [7.475, 6.325, 16.062], [1.828, 9.554, 16.574], [5.048, 7.518, 12.254], [5.035, 1.432, 13.79], [3.741, 4.733, 17.794], [8.57, 1.835, 19.473], [6.969, 1.665, 17.569], [6.136, 0.697, 14.17], [7.205, 1.809, 16.234], [8.012, 2.847, 15.844], [8.416, 8.292, 13.485], [1.948, 3.826, 18.081]]}, "run_times": ["melt and quench of 2 cells with the learned potential PET-MAD, 64 runs (165 atoms): 2,406 to 5,073 s each on 4 vCPUs (AMD EPYC, Intel Xeon).", "r²SCAN relaxation, 128 runs (165 atoms): 118 to 1,093 s each on 16 vCPUs (AMD EPYC, Intel Xeon).", "HSE06 single point, 4 runs (165 atoms): 463 to 652 s each on 16 vCPUs (AMD EPYC, Intel Xeon)."]}